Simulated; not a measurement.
{"material": "amorphous SiO₂/largely crystalline HfO₂ with an oxide layer of 75% Li and 25% Na", "family": "dipole layers between amorphous silica and largely crystalline hafnia", "design": {"dopant": "Li", "codopant": "Na", "share": 25}, "added_cations_1e14_per_cm2": {"Li": 5.44, "Na": 1.81}, "method": "Learned potentials made this structure. NEP89 quenched the two films, and PET-MAD relaxed them, and then, with every mass set to 25 u, melted the middle of the stack at 5000 K, held it at 3200 K for 4.5 ps, cooled it to 1400 K in 9 ps and then to 100 K, and relaxed it. r²SCAN at 500 eV (PAW, Γ point, dipole correction) then relaxed it for up to 12 steps, towards 0.12 eV/Å. Atoms tagged 0 stayed where the potentials put them, and those tagged 2 moved as one body. The undoped stacks' and crystalline oxides' values were calculated beforehand in the DFT code, with the same PAW files. A threshold shift is the vacuum step of a blank, which is the same stack with a layer of HfO₂, less this stack's.", "check_against_measurements": "This method missed its check: for six elements, differences between mean shifts were 0.32 V off, where 0.25 was allowed and predicting no change gives 0.44. That supports a large change's direction, and not its size. The other quantities are unchecked. No measured shift was compared for Li. No measured shift was compared for Na.", "limits": "There is no silicon channel, gate metal or fixed charge, and the layer was put at the interface by hand. The potentials have no explicit long-range electrostatics. PET-MAD's energies favour large dipoles more than r²SCAN's do, so it probably exaggerates differences between layers. The slab's free faces can set its gap. The melt's height is fixed by an assumed volume for each oxide, which the added thickness mostly repeats.", "note": "This is one small glass. Its step scatters from glass to glass by 0.6 to 1.2 V, depending on the layer, so only the mean of many is a prediction. A state's shares are as the DFT code divides it among the atoms, and another division would give other shares.", "zero_of_the_shifts": "The blank only adds HfO₂ to HfO₂, which should shift nothing, yet its vacuum step lies 0.26 ± 0.05 V from that of the stack with no layer, for an unknown cause. So the zero of these shifts is unsure by about that much, and those from the blank were mostly more negative than the measured ones.", "threshold_shift_of_all_cells_V": {"mean": -1.028, "standard_error": 0.078, "cells": 127, "mean_from_the_stack_with_no_layer": -0.762}, "r2SCAN": {"vacuum_step_hafnia_less_silica_eV": -1.014, "slab_gap_eV": 4.469, "highest_filled_state_shares": {"O": 0.93, "Si": 0.03, "Hf": 0.0, "Li": 0.04, "Na": 0.0}, "lowest_empty_state_shares": {"O": 0.4, "Si": 0.0, "Hf": 0.6, "Li": 0.0, "Na": 0.0}, "threshold_shift_V": 0.098, "largest_force_left_eV_per_angstrom": 0.066, "dopants": {"Li": {"effective_coordination_number": 2.77, "oxygen_bond_angstrom": 1.909, "share_of_its_oxygens_on_Si": 0.86, "share_of_its_oxygens_on_Hf": 0.29}, "Na": {"effective_coordination_number": 3.3, "oxygen_bond_angstrom": 2.33, "share_of_its_oxygens_on_Si": 0.75, "share_of_its_oxygens_on_Hf": 0.38}}, "Si_O_Si_bridges": 43, "oxygens_on_one_Si": 11, "O_O_bonds": 0}, "structure_from_the_learned_potentials": {"cell_angstrom": [10.5, 10.5, 28.0], "elements": "O O O O O O O O O O Si O O Si O Si O Si Si Si O O Si O Si Si O O O O O O O O O Si Si Si Si O O O O Si Si Si Si O O O O O O Si O Si Si Si O Si Si O O O Si O O O O O O O O O Hf O O Hf O O O O Hf Hf O Hf Hf O O O O O O O Hf Hf Hf O O O Hf O O O O Hf O O O O O Hf Hf O O O O Hf O O O Hf Hf O O Hf Hf O O O Hf O Hf O O Hf Hf O Hf O Hf O O O Li O Na Li Na Li Li O O O Li Li", "tags": "111111010110011001101100110001111110100000001100101011010100010101000000212212122222111121121111122112211112221212222211212122112222211111212211111111111111", "positions_angstrom": [[2.957, 4.777, 12.384], [6.273, 6.306, 15.395], [9.53, 8.159, 12.691], [0.62, 0.792, 10.574], [9.825, 3.409, 10.236], [1.595, 3.609, 14.26], [4.453, 9.65, 6.927], [1.566, 3.817, 16.838], [8.537, 1.467, 6.478], [9.793, 5.854, 11.274], [4.839, 5.582, 15.081], [7.376, 3.233, 5.165], [0.946, 4.693, 7.167], [5.163, 2.949, 13.446], [5.756, 0.138, 10.773], [6.876, 3.673, 9.088], [5.668, 2.308, 6.69], [5.68, 9.312, 11.735], [0.646, 2.435, 10.366], [7.638, 4.477, 6.206], [7.586, 4.681, 10.141], [6.973, 2.115, 9.558], [7.037, 1.801, 5.95], [3.736, 7.984, 8.986], [1.368, 2.715, 15.618], [10.132, 10.235, 9.747], [4.227, 7.091, 6.579], [0.634, 2.072, 6.758], [2.06, 8.692, 7.06], [9.098, 0.174, 13.275], [4.901, 4.018, 14.658], [4.314, 5.955, 10.657], [5.774, 8.071, 10.673], [1.366, 2.9, 11.736], [0.69, 6.323, 13.356], [10.15, 5.696, 7.191], [9.697, 6.528, 12.842], [1.544, 3.213, 7.496], [5.978, 0.838, 9.337], [6.539, 0.26, 5.573], [0.088, 8.867, 8.892], [5.784, 6.479, 8.555], [7.687, 3.846, 7.704], [4.573, 2.698, 7.816], [4.515, 5.238, 12.081], [4.909, 7.137, 9.73], [0.469, 8.68, 7.31], [9.09, 5.178, 6.065], [4.477, 9.23, 12.763], [5.279, 3.87, 8.73], [4.982, 6.221, 13.28], [10.352, 9.984, 6.535], [8.95, 9.769, 10.72], [8.678, 9.496, 12.321], [9.738, 0.863, 8.665], [2.386, 3.323, 12.882], [5.798, 6.813, 6.948], [9.205, 4.929, 10.083], [4.536, 1.378, 8.772], [9.944, 0.983, 7.065], [3.575, 8.362, 7.397], [8.469, 5.94, 13.65], [6.461, 5.6, 6.119], [3.643, 2.329, 13.102], [6.073, 9.755, 6.79], [6.144, 1.802, 13.854], [9.519, 5.755, 8.684], [6.605, 8.215, 6.638], [3.15, 3.108, 7.155], [6.627, 10.364, 8.206], [1.504, 2.949, 9.084], [10.481, 7.232, 6.793], [4.668, 1.413, 21.018], [8.011, 10.47, 17.163], [1.165, 8.134, 22.407], [1.163, 9.388, 20.824], [2.52, 1.555, 15.651], [6.414, 5.549, 21.307], [3.38, 6.324, 15.23], [1.168, 6.662, 21.019], [6.414, 4.174, 22.777], [8.162, 9.39, 20.824], [9.915, 5.551, 21.307], [4.667, 2.882, 22.409], [2.6, 8.121, 18.458], [1.214, 3.453, 18.82], [9.733, 1.192, 17.33], [10.016, 5.21, 19.096], [8.165, 6.665, 21.017], [4.744, 10.456, 17.153], [3.12, 2.722, 19.051], [1.168, 4.136, 20.827], [6.437, 8.056, 18.962], [6.388, 0.044, 19.194], [2.963, 6.476, 17.335], [1.054, 9.49, 18.645], [3.214, 1.322, 17.533], [2.917, 1.734, 22.835], [2.915, 4.175, 22.785], [1.216, 1.46, 18.059], [8.159, 3.859, 18.654], [9.91, 1.736, 22.834], [2.917, 6.986, 22.835], [6.406, 5.315, 19.098], [8.23, 5.219, 17.127], [6.463, 6.609, 17.474], [1.032, 6.554, 16.636], [6.414, 9.426, 22.782], [8.166, 1.418, 21.009], [4.665, 6.664, 21.016], [10.396, 2.073, 15.634], [9.913, 0.3, 21.308], [4.732, 3.942, 18.668], [6.414, 6.983, 22.834], [9.915, 6.986, 22.833], [4.671, 9.389, 20.822], [4.662, 4.137, 20.826], [2.915, 0.3, 21.307], [2.913, 5.27, 19.009], [9.812, 2.716, 18.816], [1.164, 1.412, 21.024], [4.625, 9.097, 18.68], [4.667, 8.134, 22.407], [9.77, 0.054, 19.209], [2.915, 9.427, 22.776], [8.165, 2.884, 22.403], [6.436, 1.309, 17.618], [6.437, 2.769, 19.063], [8.165, 4.142, 20.821], [6.42, 1.733, 22.832], [8.164, 8.134, 22.408], [9.914, 4.177, 22.778], [6.417, 0.297, 21.306], [4.737, 5.179, 16.998], [0.311, 9.879, 16.867], [9.827, 6.541, 17.604], [8.177, 9.145, 18.691], [8.193, 7.722, 17.157], [1.165, 2.885, 22.411], [8.007, 2.478, 17.085], [2.916, 5.547, 21.312], [9.91, 9.427, 22.779], [10.043, 8.041, 18.897], [4.82, 2.509, 17.165], [6.886, 6.972, 13.624], [4.688, 7.66, 17.251], [4.231, 0.382, 14.279], [1.525, 5.715, 14.826], [10.452, 9.582, 14.667], [7.897, 1.39, 13.762], [1.353, 5.73, 11.769], [7.097, 9.102, 12.545], [2.993, 10.466, 19.137], [5.44, 3.902, 12.116], [3.859, 7.726, 13.634], [7.895, 5.163, 15.179]]}, "structure_after_r2SCAN": {"cell_angstrom": [10.5, 10.5, 28.0], "elements": "O O O O O O O O O O Si O O Si O Si O Si Si Si O O Si O Si Si O O O O O O O O O Si Si Si Si O O O O Si Si Si Si O O O O O O Si O Si Si Si O Si Si O O O Si O O O O O O O O O Hf O O Hf O O O O Hf Hf O Hf Hf O O O O O O O Hf Hf Hf O O O Hf O O O O Hf O O O O O Hf Hf O O O O Hf O O O Hf Hf O O Hf Hf O O O Hf O Hf O O Hf Hf O Hf O Hf O O O Li O Na Li Na Li Li O O O Li Li", "tags": "111111010110011001101100110001111110100000001100101011010100010101000000212212122222111121121111122112211112221212222211212122112222211111212211111111111111", "positions_angstrom": [[2.985, 4.773, 12.318], [6.314, 6.352, 15.32], [9.592, 8.2, 12.625], [0.628, 0.78, 10.56], [9.83, 3.404, 10.235], [1.644, 3.656, 14.199], [4.453, 9.65, 6.927], [1.628, 3.886, 16.768], [8.537, 1.467, 6.478], [9.817, 5.858, 11.25], [4.879, 5.609, 15.036], [7.376, 3.233, 5.165], [0.946, 4.693, 7.167], [5.203, 2.97, 13.393], [5.772, 0.14, 10.773], [6.876, 3.673, 9.088], [5.668, 2.308, 6.69], [5.708, 9.314, 11.729], [0.648, 2.425, 10.359], [7.638, 4.477, 6.206], [7.595, 4.677, 10.138], [6.975, 2.114, 9.549], [7.037, 1.801, 5.95], [3.736, 7.984, 8.986], [1.419, 2.777, 15.558], [10.128, 10.235, 9.744], [4.227, 7.091, 6.579], [0.634, 2.072, 6.758], [2.06, 8.692, 7.06], [9.126, 0.194, 13.254], [4.934, 4.044, 14.6], [4.316, 5.968, 10.626], [5.796, 8.081, 10.657], [1.38, 2.878, 11.723], [0.744, 6.367, 13.294], [10.15, 5.696, 7.191], [9.746, 6.571, 12.795], [1.544, 3.213, 7.496], [5.978, 0.838, 9.337], [6.539, 0.26, 5.573], [0.088, 8.867, 8.892], [5.784, 6.479, 8.555], [7.687, 3.846, 7.704], [4.573, 2.698, 7.816], [4.539, 5.25, 12.041], [4.918, 7.152, 9.723], [0.469, 8.68, 7.31], [9.09, 5.178, 6.065], [4.51, 9.232, 12.759], [5.279, 3.87, 8.73], [5.011, 6.238, 13.225], [10.352, 9.984, 6.535], [8.922, 9.805, 10.698], [8.695, 9.518, 12.302], [9.738, 0.863, 8.665], [2.428, 3.326, 12.831], [5.798, 6.813, 6.948], [9.212, 4.924, 10.08], [4.536, 1.378, 8.772], [9.944, 0.983, 7.065], [3.575, 8.362, 7.397], [8.51, 6.009, 13.609], [6.461, 5.6, 6.119], [3.688, 2.335, 13.049], [6.073, 9.755, 6.79], [6.198, 1.836, 13.801], [9.519, 5.755, 8.684], [6.605, 8.215, 6.638], [3.15, 3.108, 7.155], [6.627, 10.364, 8.206], [1.504, 2.949, 9.084], [10.481, 7.232, 6.793], [4.719, 1.479, 20.928], [8.069, 10.541, 17.087], [1.217, 8.2, 22.318], [1.214, 9.454, 20.735], [2.562, 1.611, 15.591], [6.466, 5.615, 21.218], [3.422, 6.371, 15.158], [1.219, 6.728, 20.93], [6.465, 4.241, 22.688], [8.213, 9.456, 20.735], [9.966, 5.617, 21.218], [4.719, 2.948, 22.32], [2.654, 8.188, 18.366], [1.258, 3.511, 18.748], [9.783, 1.262, 17.256], [10.065, 5.278, 19.014], [8.216, 6.731, 20.928], [4.794, 10.517, 17.061], [3.168, 2.784, 18.98], [1.22, 4.202, 20.738], [6.488, 8.125, 18.871], [6.436, 0.109, 19.104], [3.006, 6.538, 17.252], [1.106, 9.538, 18.562], [3.264, 1.39, 17.464], [2.968, 1.801, 22.746], [2.966, 4.242, 22.696], [1.265, 1.543, 17.993], [8.204, 3.924, 18.565], [9.962, 1.802, 22.745], [2.969, 7.052, 22.746], [6.448, 5.381, 19.009], [8.28, 5.29, 17.048], [6.518, 6.68, 17.39], [1.072, 6.631, 16.559], [6.466, 9.492, 22.693], [8.217, 1.484, 20.92], [4.717, 6.73, 20.926], [10.442, 2.152, 15.568], [9.964, 0.366, 21.219], [4.776, 4.003, 18.587], [6.465, 7.05, 22.745], [9.967, 7.052, 22.744], [4.723, 9.455, 20.733], [4.714, 4.203, 20.737], [2.966, 0.366, 21.218], [2.974, 5.343, 18.927], [9.852, 2.782, 18.736], [1.216, 1.479, 20.935], [4.674, 9.163, 18.588], [4.718, 8.2, 22.318], [9.824, 0.119, 19.12], [2.967, 9.493, 22.687], [8.217, 2.95, 22.314], [6.484, 1.381, 17.538], [6.488, 2.829, 18.984], [8.217, 4.208, 20.732], [6.471, 1.799, 22.743], [8.216, 8.2, 22.319], [9.965, 4.244, 22.689], [6.469, 0.363, 21.217], [4.776, 5.232, 16.901], [0.389, 9.954, 16.786], [9.875, 6.607, 17.524], [8.229, 9.21, 18.604], [8.245, 7.795, 17.074], [1.217, 2.952, 22.322], [8.047, 2.556, 16.996], [2.968, 5.614, 21.223], [9.962, 9.493, 22.69], [10.095, 8.102, 18.813], [4.866, 2.581, 17.095], [6.914, 7.03, 13.57], [4.736, 7.715, 17.175], [4.329, 0.395, 14.274], [1.571, 5.757, 14.774], [10.554, 9.632, 14.602], [7.982, 1.47, 13.766], [1.402, 5.754, 11.721], [7.125, 9.094, 12.535], [3.046, 10.53, 19.052], [5.472, 3.917, 12.059], [3.874, 7.726, 13.601], [7.922, 5.208, 15.118]]}, "run_times": ["melt and quench of 2 cells with the learned potential PET-MAD, 64 runs (156 atoms): 2,222 to 4,991 s each on 4 vCPUs (AMD EPYC, Intel Xeon).", "r²SCAN relaxation, 127 runs (156 atoms): 95 to 758 s each on 16 vCPUs (AMD EPYC, Intel Xeon).", "HSE06 single point, 4 runs (156 atoms): 324 to 595 s each on 16 vCPUs (AMD EPYC, Intel Xeon)."]}